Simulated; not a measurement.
{"formula": "LaSc2Zr", "space_group": "Pmmm", "property": "Bader charges", "method": {"name": "r²SCAN, with Bader's analysis of the density", "program": "our DFT code", "known_error": "In our tests on over 100 crystals, our DFT code's and VASP's mean charges of an element differed by 0.01 e in the median, and by about 0.3 e at most, in perchlorates, where our DFT code's match a calculation with all the electrons."}, "notes": ["A Bader charge is not an oxidation state: in a salt it's usually smaller, and in an alloy it also counts how the atoms share the space.", "Our own script averages the atoms' charges, and gives any maximum of the density on a bond between two like atoms of a non-metal or metalloid to those atoms.", "Electrons between the atoms, as in an electride, count as an atom's unless the density has a maximum there."], "values": {"mean_charges_e": {"La": 0.17, "Sc": 0.59, "Zr": -1.35}, "mean_basin_volumes_Å3": {"La": 32.1, "Sc": 19.7, "Zr": 36.6}}, "structure": {"cell": {"a": 3.499, "b": 4.332, "c": 7.122}, "sites": [["La", "1a", 0, 0, 0], ["Sc", "2t", 0.5, 0.5, 0.2813], ["Zr", "1c", 0, 0, 0.5]], "relaxed_in": "r²SCAN", "starting_structure": "a calculated one from the Alexandria database"}, "ground_state": {"method": "r²SCAN", "program": "our DFT code", "energy_above_hull_meV_per_atom": 110, "magnetic_order": "none"}, "run_times": {"this_property": ["Our DFT code, r²SCAN single point with Bader charges (4 atoms, 1,960 k-points): 58 s on 4 vCPUs (Intel Xeon)."]}}